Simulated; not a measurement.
{"material": "amorphous SiO₂/largely crystalline HfO₂ with an oxide layer of 75% Lu and 25% Ge", "family": "dipole layers between amorphous silica and largely crystalline hafnia", "design": {"dopant": "Ge", "codopant": "Lu", "share": 75}, "added_cations_1e14_per_cm2": {"Ge": 1.81, "Lu": 5.44}, "method": "Learned potentials made this structure. NEP89 quenched the two films, and PET-MAD relaxed them, and then, with every mass set to 25 u, melted the middle of the stack at 5000 K, held it at 3200 K for 4.5 ps, cooled it to 1400 K in 9 ps and then to 100 K, and relaxed it. r²SCAN at 500 eV (PAW, Γ point, dipole correction) then relaxed it for up to 12 steps, towards 0.12 eV/Å. Atoms tagged 0 stayed where the potentials put them, and those tagged 2 moved as one body. The undoped stacks' and crystalline oxides' values were calculated beforehand in the DFT code, with the same PAW files. A threshold shift is the vacuum step of a blank, which is the same stack with a layer of HfO₂, less this stack's.", "check_against_measurements": "This method missed its check: for six elements, differences between mean shifts were 0.32 V off, where 0.25 was allowed and predicting no change gives 0.44. That supports a large change's direction, and not its size. The other quantities are unchecked. No measured shift was compared for Ge. No measured shift was compared for Lu.", "limits": "There is no silicon channel, gate metal or fixed charge, and the layer was put at the interface by hand. The potentials have no explicit long-range electrostatics. PET-MAD's energies favour large dipoles more than r²SCAN's do, so it probably exaggerates differences between layers. The slab's free faces can set its gap. The melt's height is fixed by an assumed volume for each oxide, which the added thickness mostly repeats.", "note": "This is one small glass. Its step scatters from glass to glass by 0.6 to 1.2 V, depending on the layer, so only the mean of many is a prediction. A state's shares are as the DFT code divides it among the atoms, and another division would give other shares.", "zero_of_the_shifts": "The blank only adds HfO₂ to HfO₂, which should shift nothing, yet its vacuum step lies 0.26 ± 0.05 V from that of the stack with no layer, for an unknown cause. So the zero of these shifts is unsure by about that much, and those from the blank were mostly more negative than the measured ones. This layer's mean shift is negative from the blank and positive from the stack with no layer, so the calculation doesn't show which way it moves a threshold.", "threshold_shift_of_all_cells_V": {"mean": -0.256, "standard_error": 0.082, "cells": 127, "mean_from_the_stack_with_no_layer": 0.015}, "r2SCAN": {"vacuum_step_hafnia_less_silica_eV": -1.753, "slab_gap_eV": 3.417, "highest_filled_state_shares": {"Si": 0.01, "O": 0.91, "Hf": 0.02, "Lu": 0.06, "Ge": 0.0}, "lowest_empty_state_shares": {"Si": 0.04, "O": 0.56, "Hf": 0.1, "Lu": 0.03, "Ge": 0.27}, "threshold_shift_V": -0.164, "largest_force_left_eV_per_angstrom": 0.08, "dopants": {"Ge": {"effective_coordination_number": 3.66, "oxygen_bond_angstrom": 1.76, "share_of_its_oxygens_on_Si": 0.5, "share_of_its_oxygens_on_Hf": 0.5}, "Lu": {"effective_coordination_number": 5.09, "oxygen_bond_angstrom": 2.201, "share_of_its_oxygens_on_Si": 0.54, "share_of_its_oxygens_on_Hf": 0.58}}, "Si_O_Si_bridges": 39, "oxygens_on_one_Si": 18, "O_O_bonds": 0}, "structure_from_the_learned_potentials": {"cell_angstrom": [10.5, 10.5, 29.0], "elements": "Si Si O O Si O Si O O O O O Si O O O Si O O O O Si O O Si O O O O O Si O O O O O O Si O O Si O O O Si O O O O O O Si O Si O O O Si O Si Si O Si Si Si Si Si O Si O Si O O O O Hf O Hf O O Hf O O Hf Hf Hf O Hf Hf O Hf O O O O O O O O Hf Hf O O O Hf Hf O Hf O O O O O Hf O O Hf Hf O O O Hf O O O O O Hf O O O Hf Hf O O O O Hf Hf Hf O O O O Lu O O O Ge O Lu Lu O Lu O O Ge O O Lu O Lu O O O", "tags": "111011001010100101001111001110011000111011100111001000000111101000000110222122221111121121111222212122212212221121122211112111211122212211212121111111111111111111111", "positions_angstrom": [[8.34, 0.14, 10.493], [0.101, 2.276, 12.226], [9.678, 7.225, 10.087], [8.092, 8.083, 7.753], [0.252, 3.054, 9.079], [8.168, 0.55, 12.009], [3.524, 4.917, 7.778], [3.116, 3.634, 6.834], [2.235, 0.05, 10.468], [4.098, 6.416, 5.286], [2.661, 3.006, 17.454], [0.769, 2.7, 5.857], [0.753, 10.188, 11.106], [2.774, 8.664, 6.256], [2.64, 6.227, 7.419], [6.121, 4.431, 9.957], [5.498, 5.743, 5.918], [10.486, 2.419, 10.577], [1.29, 6.825, 5.33], [4.812, 10.078, 5.85], [5.025, 9.691, 10.256], [2.098, 7.628, 11.494], [0.557, 0.657, 12.427], [1.312, 0.933, 15.871], [6.309, 0.128, 6.044], [5.06, 5.32, 7.425], [4.331, 9.311, 18.096], [6.219, 7.092, 9.962], [3.579, 4.35, 9.313], [6.863, 2.955, 7.488], [2.055, 2.389, 6.813], [5.208, 2.135, 9.318], [0.319, 4.633, 9.454], [10.346, 6.828, 7.672], [1.585, 2.335, 8.371], [8.13, 5.674, 8.766], [0.909, 8.695, 11.72], [4.906, 3.167, 13.22], [4.34, 1.778, 13.804], [6.619, 6.899, 5.862], [4.803, 3.538, 10.055], [7.788, 1.369, 9.554], [1.326, 7.71, 15.393], [3.594, 10.123, 8.285], [2.75, 7.057, 6.025], [7.973, 5.463, 11.356], [3.049, 8.145, 10.299], [4.426, 3.329, 11.617], [6.418, 1.572, 5.285], [9.166, 7.465, 5.431], [4.044, 4.39, 13.903], [3.431, 10.082, 6.679], [10.021, 4.987, 5.92], [7.791, 7.989, 6.145], [2.642, 0.963, 6.315], [6.151, 4.342, 5.311], [6.517, 0.387, 7.63], [6.142, 8.564, 10.712], [9.944, 10.307, 10.165], [3.478, 9.662, 9.822], [1.289, 3.644, 18.036], [9.66, 3.036, 7.84], [7.068, 5.707, 10.026], [9.029, 7.041, 8.592], [10.364, 6.546, 6.061], [6.956, 3.012, 5.854], [6.589, 1.735, 8.515], [8.534, 3.008, 5.458], [9.867, 3.431, 6.266], [3.027, 9.477, 14.193], [2.666, 7.958, 14.543], [7.341, 9.453, 5.592], [6.104, 7.561, 23.709], [8.496, 9.31, 21.701], [3.296, 0.56, 23.656], [5.68, 4.163, 18.417], [5.774, 2.311, 21.898], [9.913, 0.557, 22.187], [6.103, 0.561, 23.709], [3.246, 9.312, 21.699], [2.825, 5.901, 19.613], [6.952, 8.904, 18.821], [4.378, 4.139, 20.026], [3.264, 2.192, 19.466], [7.995, 9.363, 16.131], [7.247, 9.31, 23.286], [1.91, 7.63, 19.435], [8.903, 2.314, 19.601], [4.662, 7.561, 22.182], [9.239, 5.032, 14.977], [2.963, 9.356, 19.615], [7.233, 9.561, 14.358], [9.078, 7.632, 15.951], [5.774, 5.81, 21.897], [3.246, 2.312, 21.7], [0.854, 0.557, 23.712], [3.246, 5.814, 21.7], [5.009, 2.212, 18.313], [8.544, 4.062, 23.661], [8.621, 5.723, 19.445], [1.999, 5.808, 23.287], [6.103, 4.062, 23.711], [0.524, 9.309, 21.899], [4.458, 0.487, 20.122], [7.248, 5.81, 23.287], [1.999, 2.308, 23.287], [2.098, 0.583, 19.189], [7.248, 2.31, 23.287], [0.854, 4.059, 23.715], [3.294, 4.06, 23.655], [6.616, 0.242, 16.712], [5.741, 4.601, 16.493], [8.495, 2.312, 21.703], [0.113, 6.174, 16.008], [6.714, 6.048, 18.788], [3.295, 7.561, 23.658], [9.911, 7.558, 22.187], [4.662, 4.062, 22.183], [9.026, 0.786, 15.502], [1.265, 5.207, 17.554], [9.568, 10.106, 17.675], [5.447, 7.588, 18.232], [0.523, 5.808, 21.9], [9.266, 2.72, 13.045], [9.232, 5.666, 17.609], [9.713, 4.119, 20.109], [0.523, 2.309, 21.902], [5.837, 0.339, 18.45], [1.802, 3.845, 19.605], [9.382, 7.58, 19.946], [0.855, 7.558, 23.712], [2.0, 9.307, 23.286], [9.911, 4.058, 22.188], [6.43, 7.783, 16.413], [8.544, 7.561, 23.662], [8.545, 0.559, 23.66], [5.814, 8.256, 12.22], [8.749, 9.5, 19.543], [4.663, 0.562, 22.184], [8.262, 4.681, 13.209], [5.774, 9.311, 21.896], [9.898, 0.581, 20.133], [8.495, 5.813, 21.702], [4.417, 7.494, 20.066], [2.046, 4.878, 12.986], [1.606, 5.128, 14.962], [7.004, 6.044, 14.066], [1.616, 6.155, 11.041], [10.332, 0.939, 16.693], [7.541, 9.256, 10.258], [5.86, 7.847, 14.175], [3.565, 5.058, 15.947], [6.575, 3.213, 13.38], [2.399, 0.958, 14.08], [10.249, 5.151, 12.391], [10.434, 2.52, 17.87], [10.372, 5.735, 10.745], [3.94, 7.125, 15.173], [2.631, 7.21, 12.991], [7.667, 1.194, 13.823], [1.478, 2.845, 12.875], [7.555, 5.901, 16.158], [7.514, 3.604, 18.907], [7.5, 0.822, 19.461], [4.07, 5.914, 18.011]]}, "structure_after_r2SCAN": {"cell_angstrom": [10.5, 10.5, 29.0], "elements": "Si Si O O Si O Si O O O O O Si O O O Si O O O O Si O O Si O O O O O Si O O O O O O Si O O Si O O O Si O O O O O O Si O Si O O O Si O Si Si O Si Si Si Si Si O Si O Si O O O O Hf O Hf O O Hf O O Hf Hf Hf O Hf Hf O Hf O O O O O O O O Hf Hf O O O Hf Hf O Hf O O O O O Hf O O Hf Hf O O O Hf O O O O O Hf O O O Hf Hf O O O O Hf Hf Hf O O O O Lu O O O Ge O Lu Lu O Lu O O Ge O O Lu O Lu O O O", "tags": "111011001010100101001111001110011000111011100111001000000111101000000110222122221111121121111222212122212212221121122211112111211122212211212121111111111111111111111", "positions_angstrom": [[8.444, 0.268, 10.505], [0.231, 2.417, 12.204], [9.738, 7.246, 10.057], [8.092, 8.083, 7.753], [0.283, 3.099, 9.046], [8.269, 0.778, 11.988], [3.524, 4.917, 7.778], [3.116, 3.634, 6.834], [2.38, 0.182, 10.524], [4.098, 6.416, 5.286], [3.153, 3.476, 17.305], [0.769, 2.7, 5.857], [0.868, 10.307, 11.107], [2.774, 8.664, 6.256], [2.64, 6.227, 7.419], [6.109, 4.54, 9.889], [5.498, 5.743, 5.918], [10.523, 2.559, 10.574], [1.29, 6.825, 5.33], [4.812, 10.078, 5.85], [5.176, 9.872, 10.192], [2.249, 7.756, 11.433], [0.675, 0.794, 12.412], [1.798, 1.295, 15.75], [6.309, 0.128, 6.044], [5.06, 5.32, 7.425], [4.86, 9.805, 17.91], [6.285, 7.227, 9.878], [3.575, 4.356, 9.314], [6.863, 2.955, 7.488], [2.055, 2.389, 6.813], [5.231, 2.175, 9.337], [0.491, 4.69, 9.314], [10.346, 6.828, 7.672], [1.585, 2.335, 8.371], [8.13, 5.674, 8.766], [1.026, 8.785, 11.654], [5.161, 3.347, 13.169], [4.682, 1.931, 13.758], [6.619, 6.899, 5.862], [4.841, 3.601, 10.032], [7.831, 1.42, 9.513], [1.678, 8.025, 15.288], [3.594, 10.123, 8.285], [2.75, 7.057, 6.025], [7.896, 5.593, 11.378], [3.23, 8.279, 10.285], [4.525, 3.46, 11.618], [6.418, 1.572, 5.285], [9.166, 7.465, 5.431], [4.307, 4.557, 13.867], [3.431, 10.082, 6.679], [10.021, 4.987, 5.92], [7.791, 7.989, 6.145], [2.642, 0.963, 6.315], [6.151, 4.342, 5.311], [6.517, 0.387, 7.63], [6.252, 8.693, 10.639], [10.057, 10.446, 10.17], [3.608, 9.799, 9.838], [1.766, 4.08, 17.909], [9.66, 3.036, 7.84], [7.065, 5.798, 10.015], [9.029, 7.041, 8.592], [10.364, 6.546, 6.061], [6.956, 3.012, 5.854], [6.589, 1.735, 8.515], [8.534, 3.008, 5.458], [9.867, 3.431, 6.266], [3.309, 9.682, 13.908], [2.98, 8.188, 14.369], [7.341, 9.453, 5.592], [6.632, 8.067, 23.536], [9.024, 9.816, 21.528], [3.825, 1.066, 23.483], [6.174, 4.652, 18.298], [6.303, 2.817, 21.724], [10.441, 1.063, 22.014], [6.632, 1.067, 23.536], [3.775, 9.818, 21.526], [3.305, 6.359, 19.449], [7.543, 9.418, 18.387], [4.866, 4.643, 19.876], [3.788, 2.66, 19.313], [8.395, 9.665, 16.067], [7.776, 9.816, 23.113], [2.45, 8.115, 19.295], [9.418, 2.811, 19.419], [5.19, 8.067, 22.009], [9.59, 5.367, 14.856], [3.512, 9.845, 19.446], [7.634, 9.773, 14.28], [9.467, 7.992, 15.846], [6.303, 6.316, 21.724], [3.774, 2.818, 21.526], [1.383, 1.063, 23.539], [3.774, 6.32, 21.527], [5.519, 2.71, 18.158], [9.073, 4.568, 23.488], [9.109, 6.191, 19.3], [2.528, 6.314, 23.114], [6.632, 4.568, 23.537], [1.053, 9.815, 21.726], [5.015, 0.969, 19.938], [7.777, 6.316, 23.114], [2.528, 2.814, 23.114], [2.624, 1.064, 19.063], [7.777, 2.816, 23.114], [1.382, 4.565, 23.542], [3.823, 4.566, 23.482], [7.04, 0.81, 16.377], [6.16, 4.976, 16.375], [9.024, 2.818, 21.529], [0.501, 6.482, 15.864], [7.214, 6.547, 18.62], [3.824, 8.067, 23.485], [10.44, 8.064, 22.014], [5.191, 4.568, 22.01], [9.482, 1.061, 15.353], [1.766, 5.653, 17.44], [10.098, 10.479, 17.53], [5.916, 8.051, 18.069], [1.052, 6.314, 21.727], [9.452, 2.906, 13.07], [9.715, 6.036, 17.482], [10.244, 4.611, 19.943], [1.052, 2.815, 21.729], [6.348, 0.848, 18.155], [2.304, 4.28, 19.471], [9.865, 8.067, 19.774], [1.384, 8.064, 23.539], [2.529, 9.813, 23.113], [10.44, 4.564, 22.015], [6.8, 8.127, 16.254], [9.073, 8.067, 23.488], [9.073, 1.065, 23.486], [5.869, 8.388, 12.132], [9.259, 9.994, 19.357], [5.192, 1.068, 22.011], [8.487, 4.899, 13.131], [6.302, 9.817, 21.723], [10.393, 1.077, 19.964], [9.024, 6.318, 21.529], [4.958, 8.024, 19.911], [2.325, 4.991, 12.889], [1.938, 5.379, 14.854], [7.327, 6.329, 14.012], [1.824, 6.276, 10.928], [10.788, 1.297, 16.507], [7.693, 9.348, 10.292], [6.203, 8.125, 14.082], [3.929, 5.356, 15.863], [6.804, 3.456, 13.312], [2.706, 1.17, 13.87], [10.407, 5.251, 12.216], [10.926, 2.971, 17.709], [10.626, 5.823, 10.589], [4.266, 7.406, 15.019], [2.81, 7.327, 12.904], [7.858, 1.431, 13.863], [1.653, 2.984, 12.772], [7.973, 6.253, 16.052], [8.004, 4.13, 18.836], [8.022, 1.312, 19.186], [4.556, 6.393, 17.865]]}, "run_times": ["melt and quench of 2 cells with the learned potential PET-MAD, 64 runs (165 atoms): 2,014 to 6,081 s each on 4 vCPUs (AMD EPYC, Intel Xeon).", "r²SCAN relaxation, 128 runs (165 atoms): 111 to 1,196 s each on 16 vCPUs (AMD EPYC, Intel Xeon).", "HSE06 single point, 4 runs (165 atoms): 721 to 975 s each on 16 vCPUs (AMD EPYC, Intel Xeon)."]}